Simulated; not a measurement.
{"formula": "KBi2CuS4", "space_group": "Cmc2_1", "property": "point defect", "of": {"defect": "K vacancy"}, "method": {"name": "HSE06 supercell at one k-point, with the atoms held where r²SCAN left them after a search in PBEsol, and corrected for its size", "program": "VASP 6.6.1, with our DFT code for the band gap and the permittivities, and pydefect 0.10.1 for the correction", "known_error": "This sort of defect wasn't checked systematically, but donors' levels deeper than 0.1 eV were 0.3 eV from measured ones on average, and anion vacancies' 0.5 eV; it binds localised holes less deeply than our study in r²SCAN, by up to 2 eV in the widest gaps."}, "notes": ["The remaining notes are on the crystal's structure and ground state.", "The ground state's two gaps alone don't show whether spin–orbit coupling has inverted the bands.", "r²SCAN puts Cu's and Ag's filled d levels too high, so such a compound's gap is typically 0.6 to 1.1 eV too narrow, and can close.", "With spin–orbit coupling a gap in r²SCAN is usually too narrow, unless the bands are inverted, so it needn't be nearer the real one than the gap without."], "caution": "Some of these results are doubtful; see the notes after them.", "structure": {"cell": {"a": 4.022, "b": 13.821, "c": 14.33}, "sites": [["K", "4a", 0, 0.1112, 0], ["Bi", "4a", 0, 0.3493, 0.2098], ["Bi", "4a", 0, 0.3817, 0.827], ["Cu", "4a", 0, 0.1486, 0.5262], ["S", "4a", 0, 0.0158, 0.78], ["S", "4a", 0, 0.2546, 0.373], ["S", "4a", 0, 0.2671, 0.6431], ["S", "4a", 0, 0.4289, 0.0065]], "relaxed_in": "r²SCAN", "starting_structure": "a measured one from the Crystallography Open Database"}, "values": {"host_band_gap_eV": 1.5, "stable_charges": [0, -1], "further_charges_may_be_stable": true, "transition_levels": [{"charges": "0/-1", "above_valence_band_eV": null, "below_conduction_band_eV": null}]}, "ground_state": {"method": "r²SCAN", "program": "our DFT code", "energy_above_hull_meV_per_atom": 1, "magnetic_order": "none"}, "notes_on_the_results": {"notes": ["Charges from +1 to −1 were calculated, in a supercell of 80 atoms whose images lie 12.2 Å apart. There, at one mean-value k-point, away from Γ, VASP relaxed five defect structures with PBEsol, and then, with r²SCAN, the best at each charge that the defect held. A relaxation stops, often at its first step in the second functional, once it is predicted to gain under 4 meV more in the first or 8 meV in the second, and that gain is counted. One that runs out of steps may have up to 50 meV left. The size correction (after Kumagai and Oba) uses a static permittivity of 30 to over 200 by axis.", "VASP then ran HSE06 on two of the defect's structures and on the perfect cell, with the atoms held. Those are the states that were stable in r²SCAN or might become so, and the hybrid hasn't tested any other charge. The valence-band top is the perfect cell's highest level, moved by r²SCAN's step from its k-point to the true top, and the gap of 1.5 eV is HSE06's by our DFT code. These values leave out spin–orbit coupling, which narrows the ground state's gap by 0.58 eV.", "A carrier is widely spread in the hybrid. In so small a cell its exchange with itself and the size correction then make its level too deep, so that isn't settled. In our tests such acceptors came out 0.15 to 0.35 eV deeper than measured.", "As the Fermi level rises through the gap, the defect's charge goes from 0 to −1. (0/−1) isn't settled, and came out 0.22 eV above the valence-band top and 1.28 eV below the conduction-band bottom. No positive state was found to be stable in the gap (but no starting structure put a second hole into the first one's distortion).", "Counting from the valence-band top, the study from r²SCAN's energies, in the same gap, has (0/−1) at 0.19 eV. That study's energy at a charge of 0 isn't plain r²SCAN's, whose self-interaction tends to spread a carrier. The trapped hole's energy is taken from its orbital, as calculated in the same structure without that carrier.", "At a charge of −1, its 7 nearest S (at first 3.23 to 3.42 Å away) move by up to 0.3 Å outwards, and its 3 nearest Cu (at first 3.61 to 3.90 Å away) move by under 0.05 Å on average. At a charge of 0, with one unpaired electron and 38% of the atoms' spin on one Cu, its 7 nearest S (at first 3.23 to 3.42 Å away) move by up to 0.3 Å outwards, and its 3 nearest Cu (at first 3.61 to 3.90 Å away) move by under 0.05 Å on average.", "At a charge of 0 a carrier has a wide orbital, which in so small a cell gains up to 0.07 eV too much by exchange with itself, so it may be bound that much less."]}, "run_times": {"this_property": ["Our DFT code, r²SCAN single point (16 atoms, 24 k-points): 19 s on 4 vCPUs (AMD EPYC).", "Our DFT code, HSE06 single point (16 atoms, 40 k-points): 87 s on 32 vCPUs (AMD EPYC).", "Our DFT code, r²SCAN single point with band energies (16 atoms, 54 k-points, bands at 4 k-points): 24 s on 4 vCPUs (AMD EPYC).", "Our DFT code, r²SCAN DFPT Γ-point phonons, permittivity and Born charges with their ground state (16 atoms, 80 k-points, 363-point k-mesh for the density and further k-points of its own for the field's response): 12 s on one H100 GPU.", "Our DFT code, r²SCAN DFPT Γ-point phonons with their ground state (16 atoms, 240 k-points): 2.5 min on 16 vCPUs (AMD EPYC).", "pydefect, finite-size charge corrections, 14 runs: 2 to 4 s each on 4 vCPUs, summing to 37 s.", "Its runs, timed or not, include those on the perfect crystal, and the semilocal search for the defect's structures."]}}